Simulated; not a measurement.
{"formula": "CaAu4Si2", "space_group": "Cmmm", "property": "surface energy and work function", "of": {"face": "(0 0 1)", "termination": "half a plane of CaAu2, with Au2Si2 at 2.21 Å beneath it as cut"}, "method": {"name": "r²SCAN on a slab", "program": "dft", "known_error": "In our r²SCAN tests, work functions were 0.2 eV too low on average and up to 0.7 (37 faces of 16 crystals), and five elements' mean surface energies within 21% of measurement; compounds' are untested."}, "notes": ["The surface stress is rough: in our test on one face of a metal, it went from 0.8 to 1.9 N/m with the mesh and the thickness.", "The cut leaves half of one plane on each side, and a face that ends in a whole plane can have very different values.", "The cut breaks 20.4 Au–Au (3.04 to 3.11 Å), 13.6 Ca–Au (3.17 to 3.22 Å), 13.6 Ca–Si (3.33 Å) and 6.8 Au–Si (2.47 Å) bonds per nm², for the two new faces together.", "The slab is bare and stoichiometric. A learned potential (PET-OMat) chose its cut and starting positions, from which r²SCAN relaxed it. A reconstruction may have been missed, and no other thickness was tried.", "The values leave out spin–orbit coupling."], "values": {"surface_energy_J_per_m2": 1.0, "work_function_eV": 3.87, "tensile_surface_stress_averaged_over_directions_N_per_m": 1.3, "outer_atoms_move_out_from_slab_middle_A": {"Ca": -0.26, "Au": {"least": -0.34, "greatest": -0.13}}}, "structure": {"cell": {"a": 4.378, "b": 13.425, "c": 4.427}, "sites": [["Ca", "2a", 0, 0, 0], ["Au", "4i", 0, 0.3294, 0], ["Au", "4j", 0, 0.174, 0.5], ["Si", "4j", 0, 0.4118, 0.5]], "relaxed_in": "r²SCAN", "starting_structure": "a calculated one, made by putting other elements into a structure from the Materials Project or the Crystallography Open Database and relaxing it with the learned potential PET-OMat", "slab": {"atoms": 56, "thickness_A": 17.7, "surface_cell": {"a": 4.38, "b": 13.43, "gamma": 90.0}}}, "ground_state": {"method": "r²SCAN", "program": "dft", "energy_above_hull_meV_per_atom": 0, "magnetic_order": "none"}, "notes_on_the_results": {"notes": ["Another cut of this face gives 0.93 J/m², as the mean of its two sides."]}, "run_times": {"this_property": ["The learned potential PET-OMat, first guess at the structure, which DFT may not use (7 atoms): 10 s on 4 vCPUs (AMD EPYC).", "The learned potential PET-OMat, screening and relaxations of candidate slabs, 3 runs (at most 112 atoms): from 54 s (1 face) to 7.3 min (13 faces) on 16 vCPUs (AMD EPYC), summing to 9.4 min.", "r²SCAN relaxation in a fixed cell, 5 runs (cell with vacuum): from 47 s (42 atoms, 45 k-points, 5 steps) to 2.5 min (56 atoms, 27 k-points, 5 steps) on 16 vCPUs, summing to 6.7 min.", "r²SCAN single point, 10 runs: from 15 s (14 atoms, 975 k-points) to 2.8 min (56 atoms, 65 k-points, cell with vacuum) on 16 vCPUs, summing to 9.1 min.", "Together these used 6.7 vCPU-hours.", "These runs were for 5 cuts of its faces together."]}}